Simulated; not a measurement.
{"formula": "Mg2CoIrP2", "space_group": "Ibam", "property": "plasma frequency and Fermi velocity", "method": {"name": "r²SCAN", "program": "The DFT code and BoltzTraP2 26.3.1", "known_error": "In our tests on 28 metals, its plasma frequencies missed the measured ones by 13% in the median and were mostly too high, most of all in the magnets Fe and FeSn, at 1.7 and 2.6 times the measured."}, "notes": ["BoltzTraP2 interpolated the bands from 1728 irreducible k-points. The sums over the Fermi surface are at 300 K, without spin–orbit coupling. The plasma frequency is Drude's, unscreened. All electrons are taken to have one mean free path λ, which isn't calculated. Correlations that make electrons heavier are left out.", "These are the figures of the magnetic order that is given, and can change much with that order.", "The remaining notes are on the crystal's structure and ground state.", "r²SCAN puts the magnetic metals Cr, Fe and Co too low in energy beside many of their compounds, so one that has been made can seem unstable, most of all where that element is among its competing phases.", "r²SCAN can give a metal moments that are too large, or that the real one lacks, and can choose the wrong order."], "caution": "The crystal's structure or ground state is in some doubt; see the notes after the results.", "values": {"plasma_frequency_eV": 2.37, "rms_fermi_velocity_1e5_m_per_s": 3.03, "resistivity_times_mean_free_path_1e-16_ohm_m2": 28.4, "lowest_plasma_frequency_eV": 1.87, "highest_plasma_frequency_eV": 2.64, "resistivity_times_mean_free_path_along_best_axis_1e-16_ohm_m2": 23.9, "resistivity_times_mean_free_path_along_worst_axis_1e-16_ohm_m2": 44.2}, "structure": {"cell": {"a": 5.561, "b": 11.681, "c": 5.509}, "sites": [["Mg", "8j", 0.2524, 0.3348, 0], ["Co", "4a", 0, 0, 0.25], ["Ir", "4b", 0.5, 0, 0.25], ["P", "8j", 0.2256, 0.1124, 0]], "relaxed_in": "r²SCAN", "starting_structure": "a calculated one from the Alexandria database"}, "ground_state": {"method": "r²SCAN", "program": "dft", "energy_above_hull_meV_per_atom": 114, "magnetic_order": "antiferromagnetic", "kind_of_order_is_decided_in_this_method": false}, "notes_on_the_results": {"notes": ["The plasma frequency is 2.64 eV along a, 2.54 along c and 1.87 along b, with a root mean square of 2.37. On their own k-mesh, these sums have 0.35 states per eV and atom at the Fermi level.", "The resistivity times λ is 23.9 × 10⁻¹⁶ Ω m² along a, 24.2 along c and 44.2 along b, with a harmonic mean of 28.4.", "The remaining notes are on the crystal's structure and ground state.", "The magnetic order is undecided, since the lowest states are too close to rank with confidence."]}, "run_times": {"this_property": ["r²SCAN single point with band energies, 13 runs (24 atoms, 294 k-points, spin-polarised): from 38 s (bands at 115 k-points) to 3.4 min (bands at 432 k-points) on 16 vCPUs, summing to 23 min.", "BoltzTraP2, band interpolation and Boltzmann transport, 5 runs (24 atoms): from 3 s (20 bands, 48 irreducible k-points) to 21 s (24 bands, 1,728 irreducible k-points) on 4 vCPUs (AMD EPYC), summing to 38 s.", "Together these used 6.2 vCPU-hours."]}}